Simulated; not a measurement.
{"subject": "Segregation of H as an interstitial to the coincidence interface of tetragonal WSi2(110) with Ta-terminated WC-type TaN(0001)", "series": ["Guests as interstitials at the coincidence interface of tetragonal WSi2(110) with Ta-terminated WC-type TaN(0001), in which the guest changes", "H as an interstitial at the interfaces of WSi2 (C11b), in which the other material or the faces that meet changes"], "method": "Plane-wave PAW r²SCAN, at a cutoff of 510 eV, with no spin–orbit coupling, zero-point energy or entropy. The periodic cell has 135 sites and one guest for every 0.71 nm² of the interface, 9.0 Å from its images. Its size is fixed, and its second interface, whose atoms are held, is 13.7 Å away across the WSi2. The learned potential PET-MAD proposed forms at the interface from 66 starts. r²SCAN relaxed 6 of those forms, mostly the likeliest to be lowest. The perfect crystal, in a cell of 81 sites, was searched likewise. Throughout, the perfect crystal included, the guest is an added atom. It may prefer another sort of site, which isn't compared here. A guest beside a vacancy wasn't tried, and a large one may lie lower there. Nor was it tried on the sites of the TaN or inside that, where it may lie lower. Relaxations ran to 0.015 eV/Å, looser than the program's default, on 6 k-points with a Gaussian smearing of 0.25 eV. Each energy is a single point on 34 k-points, at a smearing of 0.15 eV, with a search for lower electronic states, extrapolated to no smearing. In those the program solves a few k-points and interpolates to the rest, which isn't its default, and the search's trials take a coarser mesh. The other cells' meshes are about as dense. The other methods are such single points on r²SCAN's lowest structures, scaled to their own volume of WSi2: PBEsol (480 eV, lengths × 0.9988) and RPBE (480 eV, lengths × 1.011). Neighbours are an element's atoms up to 1.25 times as far as its nearest. A segregation energy is a form's energy less that of the guest's lowest form in the perfect crystal, so a negative one means that the interface binds it. The perfect crystal's lowest form was also relaxed in r²SCAN in a cell of 432 sites. That changes its lowest energy by -0.05 eV in r²SCAN, -0.03 eV in PBEsol and -0.03 eV in RPBE, and the segregation energies count from there. Whether the guest would dissolve or precipitate isn't tested.", "known_errors": "In our tests on 6 cases at interfaces, twice the area moved the lowest segregation energy by 0.04 eV on average (8% of the mean size, and at most 0.11 eV), and the change in the work of separation by 0.07 eV on average (8% of the mean size, and at most 0.18 eV). Harder searches on other potentials found a form over 0.05 eV lower, in the bulk or at the interface, in none of 20 random cases, and on the faces in 4 of 20. None of those tests had a compound wire or SiO2. An added guest in a conducting compound has many forms. In MoSi2 and WSi2 a defect's energy can converge slowly with the cell's size. So a weak binding's sign may differ at a lower coverage. ", "lab_check": "Too few measurements could be compared to pass or fail our segregation energies at interfaces. Against the only one, a loosely measured enthalpy at Al's interface with Al₂O₃, r²SCAN bound the guest too weakly, by 57% of the measured size.", "clean_interface": {"method": "r²SCAN", "surface_cells_of_wire_and_partner": [4, 9], "angle_between_their_shortest_lattice_vectors_deg": 0.2, "wire_strain_percent": 0, "partner_principal_strains_percent": [3.1, 2.3], "wire_thickness_A": 13.7, "partner_thickness_A": 11.0, "wire_atoms_in_a_full_layer": 12, "wire_atoms_added_at_the_interface": 0, "wires_outer_layers": [{"atoms": 12, "spacing_from_the_partners_first_layer_A": 2.37}], "pairs_across_the_interface": {"Si-N": {"shortest_A": 3.71}, "Si-Ta": {"shortest_A": 2.53, "within_3.37_A": {"pairs_per_nm2": 26.8, "mean_A": 2.85}}, "W-N": {"shortest_A": 3.86}, "W-Ta": {"shortest_A": 2.58, "within_3.98_A": {"pairs_per_nm2": 24.0, "mean_A": 3.27}}}, "work_of_separation_J_m2": 4.76, "work_of_parting_one_layer_within_the_wire_J_m2": 4.04, "found_by": "learned potentials' searches over translations and the number of the wire's formula units, with the lowest forms relaxed in r²SCAN. The orientation and termination were chosen, and the interface was kept sharp."}, "in_the_perfect_crystal": [{"form": "interstitial", "r²SCAN": {"nearest_site_of_the_clean_cell_A": 1.65, "guest_to_neighbours_A": {"Si": [1.8, 1.8], "W": [1.85, 1.85]}, "guest_Voronoi_volume_A3": 7.7, "largest_move_of_the_host_A": 0.15, "guest_Bader_charge_e": -0.64}}], "at_the_interface": [{"form": "interstitial, 0.8 Å from the plane, towards the TaN", "such_places_per_nm2": 1.41, "r²SCAN": {"nearest_site_of_the_clean_cell_A": 1.73, "guest_to_neighbours_A": {"Ta": [1.84, 1.87, 1.89], "Si": [2.3, 2.61], "N": [2.49, 2.52, 2.53]}, "guest_Voronoi_volume_A3": 9.5, "largest_move_of_the_host_A": 0.12, "guest_Bader_charge_e": -0.59, "segregation_energy_eV": -1.43}}, {"form": "interstitial, 0.8 Å from the plane, towards the TaN", "such_places_per_nm2": 1.41, "r²SCAN": {"nearest_site_of_the_clean_cell_A": 1.76, "guest_to_neighbours_A": {"Ta": [1.87, 1.88, 1.91], "Si": [2.26, 2.77], "N": [2.54, 2.6, 2.6]}, "guest_Voronoi_volume_A3": 9.9, "largest_move_of_the_host_A": 0.23, "guest_Bader_charge_e": -0.61, "segregation_energy_eV": -1.32}}, {"form": "interstitial, 0.7 Å from the plane, towards the TaN", "such_places_per_nm2": 1.41, "r²SCAN": {"nearest_site_of_the_clean_cell_A": 1.72, "guest_to_neighbours_A": {"Ta": [1.87, 1.88, 1.9], "W": [2.4], "Si": [2.52, 2.86, 3.0], "N": [2.57, 2.58, 2.63]}, "guest_Voronoi_volume_A3": 9.8, "largest_move_of_the_host_A": 0.18, "guest_Bader_charge_e": -0.61, "segregation_energy_eV": -1.3}}, {"form": "interstitial, 0.5 Å from the plane, towards the TaN", "such_places_per_nm2": 1.41, "r²SCAN": {"nearest_site_of_the_clean_cell_A": 1.84, "guest_to_neighbours_A": {"Ta": [1.89, 1.92, 1.95], "W": [1.96]}, "guest_Voronoi_volume_A3": 9.7, "largest_move_of_the_host_A": 0.07, "guest_Bader_charge_e": -0.66, "segregation_energy_eV": -1.18}}, {"form": "interstitial, 0.5 Å from the plane, towards the TaN", "such_places_per_nm2": 1.41, "r²SCAN": {"nearest_site_of_the_clean_cell_A": 1.84, "guest_to_neighbours_A": {"Ta": [1.88, 1.92, 1.93], "W": [1.96]}, "guest_Voronoi_volume_A3": 9.5, "largest_move_of_the_host_A": 0.08, "guest_Bader_charge_e": -0.66, "segregation_energy_eV": -1.16}}, {"form": "interstitial, 0.8 Å from the plane, towards the TaN", "such_places_per_nm2": 1.41, "r²SCAN": {"nearest_site_of_the_clean_cell_A": 1.75, "guest_to_neighbours_A": {"Ta": [1.84, 1.85, 1.88], "Si": [2.19, 2.68], "N": [2.52, 2.55, 2.59]}, "guest_Voronoi_volume_A3": 9.5, "largest_move_of_the_host_A": 0.18, "guest_Bader_charge_e": -0.64, "segregation_energy_eV": -1.03}}], "lowest_form": {"segregation_energy_eV": {"r²SCAN": -1.43, "PBEsol": -1.34, "RPBE": -1.35}, "agreement": "The methods agree on the sign. In r²SCAN, PBEsol and RPBE the interface binds the guest. They span 0.09 eV, or 6% of the largest."}, "cohesion": {"method": "The cell is parted between its two materials by 13 Å of vacuum, with a dipole correction, and relaxed. The change in the work of separation is the guest's energy on the faces less that in its lowest form at the interface (Rice and Wang's measure), so a positive one strengthens it and a negative one embrittles it. This is ideal brittle parting, with no plasticity, and it matters only as far as the guest gathers there. r²SCAN relaxed 3 of the potential's forms on the faces. The two materials stay joined at the cell's second interface.", "lab_check": "This sort missed its lab check, of the sign of a guest's effect on adhesion. With the guest in the lowest form that counted on either face, r²SCAN (in some cases r²SCAN+rVV10) had the right sign in 12 of 13 cases where it lowers a measured adhesion, and in 6 of 11 where it raises one (3 of 11 before we found values on oxides' faces unsound, and stopped counting them). With the guest kept on the wire's face those were 9 of 13 and 9 of 11. Most of the measurements are loose, and a bare face can be far more reactive than a real one.", "doubts": ["Some of these results are doubtful; see the notes after them."], "with_the_guest_on_the_face_of_the_wire": {"form": "added, 1.7 Å beyond the outermost plane of the face of WSi2", "r²SCAN": {"guest_to_neighbours_A": {"W": [1.74]}, "largest_move_of_the_host_A": 0.07, "guest_Bader_charge_e": -0.37, "change_in_work_function_eV": 0.33, "segregation_energy_eV": -2.02}, "change_in_work_of_separation_eV_per_guest": {"r²SCAN": -0.59, "PBEsol": -0.51, "RPBE": -0.57}, "at_this_coverage": {"r²SCAN": {"J_m2": -0.13, "percent_of_the_clean_work": -2.8}}, "agreement": "The methods agree on the sign. In r²SCAN, PBEsol and RPBE it lowers the work of this parting, which isn't the easiest. They span 0.08 eV, or 14% of the largest."}, "with_the_guest_on_the_face_of_the_other_material": {"form": "added, 1.0 Å beyond the outermost plane of the face of TaN", "r²SCAN": {"guest_to_neighbours_A": {"Ta": [2.0, 2.0, 2.0]}, "largest_move_of_the_host_A": 0.02, "guest_Bader_charge_e": -0.71, "change_in_work_function_eV": 0.01, "segregation_energy_eV": -2.99}, "change_in_work_of_separation_eV_per_guest": {"r²SCAN": -1.56, "PBEsol": -1.46, "RPBE": -1.47}, "at_this_coverage": {"r²SCAN": {"J_m2": -0.35, "percent_of_the_clean_work": -7.4}}, "agreement": "The methods agree on the sign. In r²SCAN, PBEsol and RPBE it lowers the work of separation of the interface. They span 0.10 eV, or 6% of the largest."}, "notes_on_the_results": {"doubts": ["In r²SCAN, on the faces, the cell without the guest is magnetic, which may be an artefact.", "The clean WSi2 parts more easily within itself, so this isn't where the joint would break, and its own atoms may also gain by staying on the other face."]}}, "structure": {"about": "The lowest form at the interface, relaxed in r²SCAN, in Å, from the guest outwards. The interface is normal to z.", "cell": [[9.029, 0.0, 0.0], [4.46, 7.851, 0.0], [-0.123, 0.212, 24.719]], "atoms": "H 0.00 0.00 0.00; Ta -0.05 -1.82 0.28; Ta 1.59 0.91 0.37; Ta -1.61 0.89 0.42; Si 0.07 1.32 -1.88; N 1.52 -0.88 1.77; N -1.54 -0.88 1.78; N -0.03 1.70 1.87; Si 0.12 -1.35 -2.23; W -2.16 -0.11 -2.06; W 2.33 -0.11 -2.11; Ta -0.06 3.34 0.43; Ta 3.09 -1.77 0.32; Ta -3.10 -1.76 0.30; Ta 0.00 -1.75 3.18; Ta 1.49 0.86 3.21; Ta -1.52 0.86 3.24; Si -2.15 2.48 -1.90; Si 2.33 2.43 -1.97; N 2.99 1.76 1.79; N 0.00 -3.51 1.76; Si -2.06 -2.71 -1.97; N -3.04 1.75 1.81; Si 2.31 -2.71 -2.00; Si -1.05 0.57 -4.29; Ta 2.91 3.52 0.32; Si 1.23 -0.73 -4.37; Ta 4.53 0.89 0.25; Ta 3.01 -1.75 3.18; Ta -3.01 -1.75 3.19; Ta -0.03 3.48 3.24; W 1.20 1.88 -4.32; W -1.03 -2.06 -4.33; N -4.51 -0.87 1.77; N 1.50 -0.88 4.61; N -1.51 -0.88 4.64; N -3.03 -3.50 1.80; N -0.02 1.74 4.66; Si -4.47 -1.31 -1.96; Si 4.56 1.21 -2.28; Si -1.06 3.19 -4.27; Si -3.29 -0.75 -4.30; Ta 4.50 0.87 3.19; Ta 2.97 3.49 3.20; Si 3.44 0.55 -4.37; Si 1.24 -3.37 -4.31; W -3.30 1.88 -4.33; N 3.00 1.75 4.64; N 0.02 -3.49 4.63; N -3.03 1.74 4.65; W -4.37 -3.88 -2.08; Ta 0.01 -1.74 6.04; W 4.57 3.79 -2.07; Ta 1.50 0.88 6.06; Ta -1.51 0.87 6.10; Si -3.28 -3.35 -4.30; Si 3.45 3.18 -4.31; N -4.51 -0.87 4.62; N -2.98 -3.49 4.65; Si 0.08 1.22 -6.58; Si 0.07 -1.41 -6.60; W -2.18 -0.09 -6.59; Ta 5.97 3.54 0.37; Ta 3.02 -1.74 6.04; Ta -3.00 -1.74 6.08; W 2.33 -0.09 -6.61; Ta -0.02 3.49 6.09; N -6.00 -3.50 1.81; W -5.55 -2.04 -4.34; Si -2.20 2.52 -6.60; Si 2.30 2.52 -6.58; Si -2.15 -2.71 -6.60; Si 2.37 -2.71 -6.58; N 1.47 -0.84 7.41; Ta 4.51 0.87 6.07; W 0.05 3.83 -6.59; Ta 2.99 3.49 6.08; Ta 5.99 3.49 3.21; N -1.50 -0.88 7.51; N 0.00 1.75 7.52; Si -4.44 -1.41 -6.59; Si 4.60 1.22 -6.60; N 0.04 -3.50 7.47; N 3.03 1.75 7.49; N -3.02 1.75 7.52; N -6.00 -3.49 4.64; N -4.51 -0.89 7.47; N -2.96 -3.48 7.50; W 4.57 3.83 -6.59; Si -1.08 0.55 -8.85; Si 1.22 -0.75 -8.87; Ta 0.01 -1.77 8.86; Ta 1.54 0.90 8.89; W 1.19 1.86 -8.85; W -1.04 -2.06 -8.87; Ta -1.49 0.84 9.03; Ta 6.00 3.49 6.07; Ta 2.91 -1.67 8.83; Si -3.31 -0.75 -8.85; Si -1.07 3.18 -8.87; Si 3.44 0.54 -8.88; Si 1.22 -3.37 -8.86; Ta 0.02 3.57 8.95; Ta -3.04 -1.82 8.97; W -3.33 1.87 -8.86; Si 3.45 3.18 -8.86; Si -3.30 -3.37 -8.87; Ta 4.53 0.82 8.94; Ta 3.05 3.50 9.02; N -5.98 -3.47 7.47; W -5.56 -2.06 -8.87; Si 0.07 1.21 -11.08; Si 1.12 -0.58 11.09; Si 0.08 -1.41 -11.16; Ta 6.05 3.46 8.93; W -2.20 -0.11 -11.11; W 2.33 -0.11 -11.14; W -1.20 -1.83 11.33; W 1.01 2.05 11.35; Si 2.28 2.50 -11.08; Si -1.16 0.74 11.53; Si -2.22 2.52 -11.15; Si 1.05 -3.11 11.19; Si -2.17 -2.71 -11.14; Si 3.22 0.78 11.22; Si 2.35 -2.72 -11.18; Si -3.41 -0.47 11.24; W 0.04 3.81 -11.12; Si -1.25 3.32 11.26; W 0.10 -4.02 -11.13; Si -4.44 -1.42 -11.16; Si 4.57 1.20 -11.14; Si -3.38 -3.25 11.24; Si 3.26 3.35 11.54; W 5.52 2.09 11.34; W -5.58 -1.92 11.34"}, "run_times": ["relaxations with the learned potential PET-MAD, which propose the guest's sites, 3 runs (81 to 135 atoms): 132 to 242 s each on 16 vCPUs (AMD EPYC).", "r²SCAN relaxation, 13 runs (81 to 136 atoms): 79 to 511 s each on 8 vCPUs (AMD EPYC, Intel Xeon).", "r²SCAN single point, with a search for lower electronic states, in the DFT code, 4 runs (81 to 82 atoms): 246 to 464 s each on 8 vCPUs (AMD EPYC).", "PBEsol stresses of the perfect crystal, for its lattice, in the DFT code (3 atoms): 22 s on 16 vCPUs (AMD EPYC).", "PBEsol single point, with a search for lower electronic states, in the DFT code, 4 runs (81 to 82 atoms): 121 to 263 s each on 8 vCPUs (AMD EPYC, Intel Xeon).", "RPBE stresses of the perfect crystal, for its lattice, in the DFT code (3 atoms): 25 s on 16 vCPUs (AMD EPYC).", "RPBE single point, with a search for lower electronic states, in the DFT code, 4 runs (81 to 82 atoms): 132 to 252 s each on 8 vCPUs (AMD EPYC).", "r²SCAN single point, with a search for lower electronic states, in the DFT code, 7 runs (135 to 136 atoms): 523 to 1,042 s each on 16 vCPUs (AMD EPYC, Intel Xeon).", "PBEsol single point, with a search for lower electronic states, in the DFT code, 3 runs (135 to 136 atoms): 24 to 65 s each on one H200.", "RPBE single point, with a search for lower electronic states, in the DFT code, 3 runs (135 to 136 atoms): 24 to 62 s each on one H200.", "r²SCAN relaxation, in which at least one calculation stopped for want of memory, 5 runs: 387 to 1,069 s each on 8 vCPUs (AMD EPYC).", "r²SCAN relaxation, 2 runs (135 to 136 atoms): 15 s each on one H200.", "r²SCAN relaxation, 3 runs (135 to 136 atoms): 221 to 431 s each on 16 vCPUs (AMD EPYC, Intel Xeon).", "r²SCAN single point, with a search for lower electronic states, in the DFT code (135 atoms): 140 s on one H200.", "r²SCAN single point, with a search for lower electronic states, in the DFT code, in which at least one calculation stopped for want of memory, 3 runs (136 atoms): 2,262 to 3,696 s each on 16 vCPUs (AMD EPYC).", "r²SCAN single point, with a search for lower electronic states, in the DFT code, 3 runs (136 atoms): 2,207 to 4,383 s each on 32 vCPUs (Intel Xeon).", "PBEsol single point, with a search for lower electronic states, in the DFT code, in which at least one calculation stopped for want of memory, 2 runs: 220 to 272 s each on 16 vCPUs (AMD EPYC, Intel Xeon).", "PBEsol single point, with a search for lower electronic states, in the DFT code, 2 runs (136 atoms): 500 to 1,066 s each on 32 vCPUs (AMD EPYC 9755, Intel Xeon).", "RPBE single point, with a search for lower electronic states, in the DFT code, in which at least one calculation stopped for want of memory, 2 runs: 281 to 1,040 s each on 16 vCPUs (AMD EPYC, Intel Xeon).", "RPBE single point, with a search for lower electronic states, in the DFT code, 2 runs (136 atoms): 574 to 1,564 s each on 32 vCPUs (AMD EPYC, AMD EPYC 9755).", "r²SCAN relaxation (433 atoms): 22 s on one H100.", "r²SCAN single point, with a search for lower electronic states, in the DFT code, 2 runs (432 to 433 atoms): 53 to 78 s each on one H100.", "PBEsol single point, with a search for lower electronic states, in the DFT code, 2 runs (432 to 433 atoms): 24 to 39 s each on one H100.", "RPBE single point, with a search for lower electronic states, in the DFT code, 2 runs (432 to 433 atoms): 36 to 43 s each on one H100."]}